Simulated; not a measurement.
{"step": "Ge–H + NH₃ → Ge–NH₂ + H₂", "site": "a dangling bond on Ge, backed by three O", "place": "3.7 Å into the amorphous GeO₂ from interface 2, Ge(001) under GeO₂", "stack": "GeO₂ on Ge(001)", "series": ["a molecule that takes the H off one passivated site (at H104, a dangling bond on Ge, backed by three O) in a stack of GeO₂ on Ge(001), by the molecule", "the step X–H + NH₃ → X–NH₂ + H₂ (X is the site's own atom), at the dangling bonds in a stack of GeO₂ on Ge(001)"], "model": "The clean cell has 193 atoms and is 11.4 × 11.4 Å in the plane. It repeats 18 Å of Ge and 11 Å of amorphous GeO₂, with no vacuum. In the plane the Ge has r²SCAN's lattice constant (a = 5.677 Å). The film is one small, fully bonded network of about 3.6 g/cm³, which stands in for the glass. The channel's atoms with one, two and three bonds to O number 4, 4 and 0 at interface 1, and 1, 4 and 3 at interface 2. The cell is one of 48 networks that were annealed by switching bonds under a model of springs, with six H atoms on chosen sorts of site. The learned potential PET-MAD relaxed the lowest, and r²SCAN chose among eight for a low energy, a clean gap, a small field in the channel and a usual density. The cell was aged until 47 anneals and pushes with PET-MAD proposed nothing that r²SCAN put 0.01 eV lower. r²SCAN then relaxed its atoms and its period. A real interface has many local structures, and this is only one.", "method": "Plane-wave PAW DFT in our DFT code, with waves that fade out about a cutoff of 510 eV and end at 561, the one k-point (¼, ¼, ¼) and 0.01 eV of Gaussian smearing. A model of springs sketched routes for this step, with its possible partners and the sides from which they meet. PET-MAD and another learned potential followed those, and proposed 7 routes. The meta-GGA r²SCAN took a single point at each one's top, and relaxed the ends of each, with all atoms free in a fixed lattice. It ran a climbing-image nudged elastic band of five inner images on 3 of them, and the one with about the lowest top is given, with a preference for the named bonds and for low ends. The screened hybrid HSE06 then relaxed that route's ends and band again. The values in the double range-separated hybrid HISS are single points on HSE06's structures. The values in r²SCAN+rVV10 and the GGA RPBE are single points on r²SCAN's structures. The periodic images of each stage's fitted dipole are removed by this study's own model of layered dielectrics. Every functional's start, top and end were solved with a search for lower electronic states. This is one step at one site of one model, and another mechanism can be lower. The energies have no vibrations, tunnelling or temperature.", "known_errors": "Against 10 measured activation energies of H₂'s reaction with dangling bonds and of the H's loss, with zero-point terms, HSE06 was 0.35 eV off on average (16% of their size). That missed our marks, but beat predicting no change between like cases. The others' mean misses were: HISS 0.36 eV (17%), r²SCAN 0.39 eV (18%). At the Si and Ge of a channel, its barriers counted from H₂ in the gas were on average 0.33 eV too low (21%), and its energies to free an H atom 0.48 eV too high (18%). Some of the measured barriers count from H₂ dissolved in the oxide, which could move that first error by 0.1 eV (6%) either way. Those are all in Si, SiGe, SiC or SiO₂, and no other material's, passivant's or step's energy was checked. In 162 cases drawn at random, a wider search from another seed found a top over 0.1 eV lower in r²SCAN for 11, by up to 1.05 eV (65% of its barrier). In 124 cases, VASP's r²SCAN barrier on the same structures differed by 0.01 eV on average (0.9%).", "notes": ["In HSE06 and r²SCAN the step between the relaxed ends differs from its name, as Ge103–N195 is bonded at both ends.", "In r²SCAN the path passes a well of at least 0.39 eV, so it is more than one step, and only one of its tops was climbed.", "In r²SCAN another route's end, with the products placed otherwise, lies 0.20 eV under this one's, so the barrier from there is that much higher."], "conventions": "The reaction energy is the end's less the start's. Each is this route's own local minimum, with the reactants or the products side by side, and their lowest form can lie well under it. Atoms keep their numbers in the clean stack, but for added ones and the site's own H, which follow those, and z runs across the layers. Each near atom is given in one periodic image, so a bond may cross the cell's edge. An IAO charge is an atom's charge in our DFT code's intrinsic atomic orbitals.", "bonds_in_HSE06": {"broken": ["Ge103–H194", "N195–H198"], "formed": ["H194–H198"]}, "barrier_eV": {"HSE06": 1.28, "HISS": 1.33, "r²SCAN": 1.27, "r²SCAN+rVV10": 1.25, "RPBE": 1.48}, "reverse_barrier_eV": {"HSE06": 0.99, "HISS": 1.11, "r²SCAN": 0.98, "r²SCAN+rVV10": 0.97, "RPBE": 1.11}, "reaction_energy_eV": {"HSE06": 0.28, "HISS": 0.23, "r²SCAN": 0.29, "r²SCAN+rVV10": 0.28, "RPBE": 0.37}, "eV over the neutral passivated site alone and NH₃ in the gas": {"start": {"HSE06": 0.36, "HISS": 0.35, "r²SCAN": 0.07, "r²SCAN+rVV10": -0.18, "RPBE": 0.75}, "top": {"HSE06": 1.64, "HISS": 1.69, "r²SCAN": 1.34, "r²SCAN+rVV10": 1.07, "RPBE": 2.23}, "end": {"HSE06": 0.65, "HISS": 0.58, "r²SCAN": 0.36, "r²SCAN+rVV10": 0.1, "RPBE": 1.12}}, "agreement_of_the_functionals": {"spread_of_the_barrier": "0.23 eV, or 18% of HSE06's barrier", "all_give_the_reaction_energy_one_sign": true}, "paths": {"HSE06": {"distance_along_it_angstrom": [0.0, 2.29, 4.7, 7.2, 9.83, 12.59, 14.65], "uncorrected_energy_eV": [0.0, 0.21, 1.28, 0.6, 0.42, 0.3, 0.28], "lengths_angstrom": {"Ge103–H194": [1.52, 1.54, 2.17, 3.98, 3.62, 3.34, 4.76], "Ge103–N195": [2.32, 2.23, 1.93, 1.92, 1.78, 1.77, 1.78], "H194–H198": [2.55, 2.09, 2.25, 2.19, 0.74, 0.74, 0.74], "N195–H198": [1.01, 1.02, 1.04, 1.03, 2.17, 3.1, 4.15]}}, "r²SCAN": {"distance_along_it_angstrom": [0.0, 2.35, 5.04, 7.47, 10.13, 12.91, 15.65], "uncorrected_energy_eV": [0.0, 0.19, 1.26, 0.53, 0.92, 0.33, 0.28], "lengths_angstrom": {"Ge103–H194": [1.52, 1.53, 2.16, 3.97, 3.37, 3.59, 4.51], "Ge103–N195": [2.29, 2.25, 1.93, 1.92, 1.8, 1.79, 1.78], "H194–H198": [2.57, 2.12, 2.27, 2.32, 0.81, 0.74, 0.74], "N195–H198": [1.01, 1.02, 1.04, 1.03, 1.61, 2.38, 4.02]}}}, "hydrogen's_vibrations_in_r²SCAN": {"moving_atoms_with_all_others_held": ["H194", "H198"], "harmonic_modes_per_cm": {"start": [531, 963, 976, 1245, 2141, 3415], "top": [540, 952, 993, 1148, 1317, 2932], "end": [158, 294, 405, 454, 550, 4378]}, "note": "The top's unstable mode needs atoms that are held here, so it isn't among these, and the top's zero-point term keeps a mode too many.", "zero_point_energy_to_add_eV": {"barrier": {"H": -0.086, "D": -0.061}, "reverse_barrier": {"H": 0.102, "D": 0.072}, "reaction_energy": {"H": -0.188, "D": -0.133}}}, "rates": {"about": "Estimates as (kT/h) exp(−barrier/kT), with any zero-point term above, and with no entropy or tunnelling. They are for atoms that already lie as at that end, so the supply of a reactant isn't in them. A barrier under 0.15 eV has none, nor has a path with no top between its ends, or an end that is held or that lies over a dip. The isotope ratio is from the harmonic partition functions of the modes above. An error of 0.1 eV is a factor of 18 at 125 °C, and of 6 at 400 °C.", "forward at 125 °C": {"log10_per_second": {"HSE06": -2.2, "HISS": -2.8, "r²SCAN": -2.1, "r²SCAN+rVV10": -1.8, "RPBE": -4.7}, "spread_in_decades": 2.9, "rate_over_that_with_D_for_every_moving_H": 2.0}, "forward at 400 °C": {"log10_per_second": {"HSE06": 4.2, "HISS": 3.8, "r²SCAN": 4.3, "r²SCAN+rVV10": 4.4, "RPBE": 2.7}, "spread_in_decades": 1.7, "rate_over_that_with_D_for_every_moving_H": 1.4}, "reverse at 125 °C": {"log10_per_second": {"HSE06": -0.9, "HISS": -2.4, "r²SCAN": -0.8, "r²SCAN+rVV10": -0.7, "RPBE": -2.4}, "spread_in_decades": 1.7, "rate_over_that_with_D_for_every_moving_H": 0.8}, "reverse at 400 °C": {"log10_per_second": {"HSE06": 5.0, "HISS": 4.1, "r²SCAN": 5.0, "r²SCAN+rVV10": 5.1, "RPBE": 4.1}, "spread_in_decades": 1.0, "rate_over_that_with_D_for_every_moving_H": 1.1}}, "electrons_in_HSE06": {"gap of Ge, eV": 0.67, "start": {"iao_charges": {"H194": -0.1, "N195": -0.77, "H196": 0.31, "H197": 0.32, "H198": 0.3, "Ge103": 1.35}}, "top": {"iao_charges": {"H194": -0.34, "N195": -0.72, "H196": 0.36, "H197": 0.34, "H198": 0.34, "Ge103": 1.54}, "localised orbitals over the valence edge of Ge": [{"eV": -1.52, "spin": "both", "filling": 1.0, "largest_shares": {"H194": 0.47, "O189": 0.11, "O140": 0.09}}]}, "end": {"iao_charges": {"H194": -0.04, "N195": -0.93, "H196": 0.33, "H197": 0.32, "H198": 0.04, "Ge103": 1.59}, "localised orbitals over the valence edge of Ge": [{"eV": -2.2, "spin": "both", "filling": 1.0, "largest_shares": {"N195": 0.54}}]}}, "ends_in_HSE06": {"start": [{"atom": "H194", "bonds_angstrom": {"Ge103": 1.517}}, {"atom": "N195", "bonds_angstrom": {"H196": 1.01, "H198": 1.011, "H197": 1.012, "Ge103": 2.317}, "bond_angles_degrees": [102.1, 105.9, 107.1, 108.5, 115.3, 116.8]}, {"atom": "H196", "bonds_angstrom": {"N195": 1.01}}, {"atom": "H197", "bonds_angstrom": {"N195": 1.012}}, {"atom": "H198", "bonds_angstrom": {"N195": 1.011}}, {"atom": "Ge103", "bonds_angstrom": {"H194": 1.517, "O152": 1.765, "O142": 1.787, "O177": 1.816, "N195": 2.317}}], "end": [{"atom": "H194", "bonds_angstrom": {"H198": 0.745}}, {"atom": "N195", "bonds_angstrom": {"H197": 1.009, "H196": 1.01, "Ge103": 1.779}, "bond_angles_degrees": [110.6, 116.3, 120.1]}, {"atom": "H196", "bonds_angstrom": {"N195": 1.01}}, {"atom": "H197", "bonds_angstrom": {"N195": 1.009}}, {"atom": "H198", "bonds_angstrom": {"H194": 0.745}}, {"atom": "Ge103", "bonds_angstrom": {"O177": 1.729, "O152": 1.754, "O142": 1.771, "N195": 1.779}, "bond_angles_degrees": [101.8, 104.8, 107.3, 112.9, 114.8, 115.4]}]}, "near_atoms_in_HSE06_angstrom": {"start": {"H198": [0.11, 0.52, -1.43], "N195": [-0.76, 0.03, -1.56], "O149": [0.49, 1.06, 0.97], "H197": [-1.45, 0.47, -0.96], "H196": [-1.03, 0.19, -2.52], "H194": [0.05, -1.36, 0.29], "Ge103": [-0.2, -2.14, -0.98], "O140": [2.19, 1.25, -1.03], "Ge116": [1.37, 2.29, 0.09], "Ge100": [-0.58, 1.21, 2.35], "O160": [-1.29, -0.38, 2.61], "O153": [0.19, 3.2, -0.81], "O176": [-1.85, 2.27, 1.74], "O177": [0.46, -3.72, -0.38], "O159": [-3.45, -1.37, 0.33], "O152": [0.71, -2.14, -2.49], "O142": [-1.81, -2.73, -1.48], "O138": [0.93, 0.41, -3.71], "O157": [-3.34, -0.37, -2.23], "Ge114": [1.74, -1.08, -3.35], "Ge108": [-3.3, -1.87, -1.34], "O179": [3.29, -1.41, 2.52], "Ge130": [1.62, -3.96, 0.86], "O143": [1.01, -3.53, 2.45], "Ge5": [-2.23, -1.09, 3.92], "O169": [3.07, -3.09, 0.41], "Ge6": [0.76, 1.96, 4.19], "Ge117": [1.14, 1.76, -4.77], "Ge112": [-3.49, -0.1, -3.93], "O133": [-1.92, 0.03, -4.68], "Ge1": [3.92, -0.78, 4.03], "Ge9": [2.13, 0.32, 5.36], "Ge14": [-0.8, -2.6, 5.25]}, "top, those over 0.1 Å from the start": {"H198": [0.0, 0.0, 0.0], "N195": [-0.7, -0.55, -0.54], "O149": [0.56, 1.12, 1.06], "H197": [-1.51, -0.71, 0.07], "H196": [-1.02, 0.01, -1.33], "H194": [1.8, -1.12, -0.75], "Ge103": [-0.01, -2.22, -1.21], "O140": [2.02, 1.33, -1.16], "Ge100": [-0.53, 1.26, 2.43], "O160": [-1.19, -0.37, 2.62], "O153": [0.07, 3.24, -0.72], "O177": [0.48, -3.4, -0.06], "O159": [-3.29, -1.5, 0.22], "O152": [0.56, -2.21, -2.84], "O142": [-1.66, -2.91, -1.54], "O138": [0.74, 0.51, -3.59], "O157": [-2.92, -0.51, -2.3], "Ge114": [1.61, -1.0, -3.53], "Ge108": [-3.15, -2.03, -1.46], "Ge130": [1.67, -3.95, 1.06], "O143": [1.08, -3.49, 2.63], "O169": [3.26, -3.4, 0.64], "Ge117": [1.08, 1.81, -4.69], "Ge112": [-3.32, -0.16, -3.95], "O133": [-1.84, -0.09, -4.86]}, "end, those over 0.1 Å from the start": {"H198": [1.32, -1.21, 2.88], "N195": [-0.14, -0.74, -0.97], "H197": [0.01, -0.45, -0.02], "H196": [-0.81, -0.14, -1.43], "H194": [0.63, -1.07, 3.1], "Ge103": [-0.23, -2.47, -1.37], "O140": [2.32, 1.39, -1.05], "O160": [-1.43, -0.26, 2.56], "O153": [0.12, 3.13, -0.83], "O176": [-1.74, 2.4, 1.7], "O177": [0.38, -3.48, -0.11], "O159": [-3.27, -1.51, 0.22], "O152": [0.68, -2.54, -2.87], "O142": [-1.85, -3.09, -1.71], "O138": [0.79, 0.43, -3.52], "O157": [-2.91, -0.55, -2.32], "Ge114": [1.57, -1.12, -3.36], "Ge108": [-3.21, -2.03, -1.45], "O179": [3.41, -1.41, 2.47], "Ge130": [1.72, -3.91, 0.88], "O143": [1.27, -3.67, 2.55], "O169": [3.11, -3.02, 0.33], "Ge117": [1.11, 1.7, -4.66], "Ge112": [-3.3, -0.23, -3.97], "O133": [-1.83, -0.17, -4.88]}}, "other_routes_in_r²SCAN": ["Its top lies 0.01 eV over the given one's, and in it Ge5–N195 also breaks.", "Its top lies 0.05 eV over the given one's, and in it Ge5–N195 also breaks."], "run_times": ["r²SCAN relaxation in our DFT code (193 atoms): 119 s on 16 vCPUs (AMD EPYC).", "r²SCAN single point with a search for lower states in our DFT code, 4 runs (193 to 197 atoms): 159 to 206 s each on 16 vCPUs (AMD EPYC, Intel Xeon).", "sketches of the reaction's routes from a model of springs: 4 s on 2 vCPUs (AMD EPYC).", "searches for saddles and their ends with a learned potential, and not DFT (197 atoms): 136 s on one shared H100.", "r²SCAN single point in our DFT code, 7 runs (197 atoms): 56 to 296 s each on 16 vCPUs (AMD EPYC, Intel Xeon).", "r²SCAN relaxation of a reaction's end in our DFT code, 14 runs (197 atoms): 121 to 1,014 s each on 16 vCPUs (AMD EPYC, AMD EPYC 9755, Intel Xeon, Intel Xeon 6975P-C).", "search of the reaction's routes with the learned potential PET-MAD (197 atoms): 752 s on 16 vCPUs (AMD EPYC).", "r²SCAN elastic band in our DFT code, 3 runs (197 atoms): 1,143 to 3,947 s each on 32 vCPUs (AMD EPYC).", "HSE06 relaxation in our DFT code (193 atoms): 317 s on 32 vCPUs (AMD EPYC).", "HSE06 single point with a search for lower states in our DFT code (193 atoms): 48 s on one H200.", "HSE06 relaxation of a reaction's end in our DFT code, 2 runs (197 atoms): 386 to 767 s each on 32 vCPUs (AMD EPYC, Intel Xeon).", "HSE06 elastic band in our DFT code (197 atoms): 5,506 s on 32 vCPUs (AMD EPYC).", "HSE06 single point with a search for lower states in our DFT code, 3 runs (197 atoms): 43 to 45 s each on one H100.", "HISS single point with a search for lower states in our DFT code, 3 runs (197 atoms): 58 to 60 s each on one H100.", "HISS single point with a search for lower states in our DFT code (193 atoms): 60 s on one H200.", "RPBE single point with a search for lower states in our DFT code, 4 runs (193 to 197 atoms): 136 to 238 s each on 16 vCPUs (AMD EPYC, Intel Xeon).", "r²SCAN+rVV10 single point with a search for lower states in our DFT code, 4 runs (193 to 197 atoms): 139 to 606 s each on 16 vCPUs (AMD EPYC, Intel Xeon).", "r²SCAN displacements of hydrogen in our DFT code, 3 runs (197 atoms): 338 to 862 s each on 16 vCPUs (AMD EPYC, Intel Xeon)."]}